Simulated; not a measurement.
{"formula": "Ca2BeSi2O7", "space_group": "P-42_1m", "property": "band gap under pressure", "method": {"name": "r²SCAN, from cells of slightly less and more volume with the shape and atoms relaxed, at 0 K", "program": "dft", "known_error": "In our tests of r²SCAN on nine mostly stiff crystals without moments, the gap's dE/d ln V was on average 1.0 eV from the measured one and its dE/dP 7 meV per GPa, though a soft crystal's error per GPa can be many times that."}, "notes": ["The remaining notes are on the crystal's structure and ground state.", "The gap in r²SCAN is typically 20 to 30% too narrow, by our tests."], "structure": {"cell": {"a": 7.411, "c": 4.984}, "sites": [["Ca", "4e", 0.164, 0.664, 0.4872], ["Be", "2a", 0, 0, 0], ["Si", "4e", 0.3526, 0.8526, 0.0397], ["O", "2c", 0, 0.5, 0.8338], ["O", "4e", 0.3598, 0.8598, 0.7185], ["O", "8f", 0.0863, 0.1647, 0.8185]], "relaxed_in": "r²SCAN", "starting_structure": "a measured one from the Crystallography Open Database"}, "values": {"gap_slope_with_pressure_meV_per_GPa": 36.3, "gap_slope_with_log_volume_eV": -4.28, "least_direct_gap_slope_with_log_volume_eV": -4.64, "hydrostatic_bulk_modulus_GPa": 118}, "ground_state": {"method": "r²SCAN", "program": "dft", "energy_above_hull_meV_per_atom": 0, "band_gap_eV": 5.8, "magnetic_order": "none"}, "notes_on_the_results": {"notes": ["With 2% less and more volume (steps of 0.02 in ln V), and the shape and atoms relaxed, the pressure changes by +2.46 and −2.25 GPa, which is a bulk modulus of 118 GPa. Each 1% of volume changes a by 0.31% and c by 0.38%.", "The r²SCAN gap changes by +83 meV when squeezed and by −88 meV when stretched, so dE/d ln V is −4.28 eV and dE/dP is 36.3 meV per GPa.", "The least direct gap changes by +90 meV when squeezed and by −95 meV when stretched, so its dE/d ln V is −4.64 eV and its dE/dP is 39.4 meV per GPa."]}, "run_times": {"this_property": ["r²SCAN relaxation in a fixed cell, 5 runs (24 atoms, 144 k-points): from 12 s (2 steps) to 33 s (5 steps) on 16 vCPUs (AMD EPYC), summing to 1.7 min.", "r²SCAN single point with band energies, 3 runs (24 atoms, 45 k-points, bands at 33 k-points): 8 to 13 s each on 16 vCPUs (AMD EPYC), summing to 33 s.", "Together these used 36 vCPU-minutes."]}}